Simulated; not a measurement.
{"formula": "LuCuW2O8", "space_group": "P2/c", "property": "electric field gradients and quadrupole couplings", "method": {"name": "r²SCAN", "program": "dft", "known_error": "In our tests on 74 crystals, 83 quadrupole couplings of various elements lay typically 10% from the measured ones, and within 25% four times in five, though small ones can be far off."}, "notes": ["The gradients are for atoms at rest. Vzz is the tensor's principal value of largest size. A coupling is the size of eQVzz/h, for the isotope's tabulated quadrupole moment Q (Stone, IAEA, INDC(NDS)-0833, 2021). A site's number counts its element's sites in the structure's order.", "Spin–orbit coupling is left out, which can move the gradients at and beside Lu and W. In our tests it moved some heavy elements' by next to nothing, and Bi's in Bi₂Se₃ by over half.", "We haven't compared a gradient at W with measurement, so the known error doesn't cover it.", "The remaining notes are on the crystal's structure and ground state.", "r²SCAN binds monovalent Cu in oxides too weakly against divalent Cu and the metal, by about 0.1 eV for each Cu atom in our test against measurement. So it makes Cu₂O unstable against CuO and Cu, though the real one is stable.", "r²SCAN puts Cu's and Ag's filled d levels too high, so such a compound's gap is typically 0.8 to 1.5 eV too narrow, and can close."], "caution": "Some of these results are doubtful; see the notes after them.", "structure": {"cell": {"a": 4.976, "b": 5.868, "c": 10.822, "beta": 114.97}, "sites": [["Lu", "2e", 0, 0.1796, 0.25], ["Cu", "2f", 0.5, 0.7891, 0.25], ["W", "4g", 0.2358, 0.3228, 0.986], ["O", "4g", 0.1569, 0.4081, 0.6125], ["O", "4g", 0.2179, 0.135, 0.1132], ["O", "4g", 0.2714, 0.1303, 0.8645], ["O", "4g", 0.3413, 0.3891, 0.4031]], "relaxed_in": "r²SCAN", "starting_structure": "a measured one from the Crystallography Open Database"}, "values": {"sites": {"Lu": {"Vzz_1e21_V_per_m2": 13.1, "asymmetry": 0.75, "isotope": "175Lu", "quadrupole_coupling_size_MHz": 1103, "highest_NQR_line_MHz": 222}, "Cu": {"Vzz_1e21_V_per_m2": 1.96, "asymmetry": 0.71, "Vzz_axis": "along b", "isotope": "63Cu", "quadrupole_coupling_size_MHz": 10.4, "highest_NQR_line_MHz": 5.62}, "W": {"Vzz_1e21_V_per_m2": 21.5, "asymmetry": 0.73}, "O1": {"Vzz_1e21_V_per_m2": -3.39, "asymmetry": 0.98, "isotope": "17O", "quadrupole_coupling_size_MHz": 2.1, "highest_NQR_line_MHz": 0.556}, "O2": {"Vzz_1e21_V_per_m2": -1.85, "asymmetry": 0.49, "isotope": "17O", "quadrupole_coupling_size_MHz": 1.14, "highest_NQR_line_MHz": 0.329}, "O3": {"Vzz_1e21_V_per_m2": -2.42, "asymmetry": 0.88, "isotope": "17O", "quadrupole_coupling_size_MHz": 1.5, "highest_NQR_line_MHz": 0.404}, "O4": {"Vzz_1e21_V_per_m2": -3.03, "asymmetry": 0.85, "isotope": "17O", "quadrupole_coupling_size_MHz": 1.88, "highest_NQR_line_MHz": 0.509}}}, "ground_state": {"method": "r²SCAN", "program": "dft", "energy_above_hull_meV_per_atom": 5, "magnetic_order": "none"}, "notes_on_the_results": {"notes": ["By Löwdin's projections, Cu's d orbitals hold 9.70 electrons, and dxy + dx²−y² − (dxz + dyz)/2 − dz² is −0.06, with z along the axis of Vzz. These counts move charge from anions to cations, so they compare only between sites with like neighbours, and to about 0.03 electron. A positive imbalance makes Vzz more positive, but uneven p orbitals, which aren't counted, often outweigh it.", "Where the asymmetry is near 1, Vzz's sign and axis say little."]}, "run_times": {"this_property": ["r²SCAN single point with electric field gradients (24 atoms, 140 k-points): 17 s on 16 vCPUs (AMD EPYC).", "r²SCAN single point (24 atoms, 140 k-points): 23 s on 16 vCPUs (AMD EPYC).", "Together these used 11 vCPU-minutes."]}}